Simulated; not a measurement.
{"formula": "CsYCdSe3", "space_group": "Cmcm", "property": "the gap and the moments in a hybrid functional", "method": {"name": "a hybrid functional, starting from the crystal as relaxed in r²SCAN+rVV10", "program": "dft", "settings": {"hybrid": "r2SCANh"}, "run_in": "r²SCANh", "as_run": ["The DFT code calculated the crystal as relaxed in r²SCAN+rVV10, with no atom moved, in r²SCANh, which has 10% exact exchange at every range, with the rest of exchange and correlation from r²SCAN."], "in_general": "Bands and any moments are made self-consistent in the hybrid from the ground state's magnetic order, with atoms held and without spin–orbit coupling. The less a crystal screens, the more exact exchange it needs. In our tests against 125 nonmagnetic solids' measured gaps, HSE06 was mostly nearer where PBE0 gave under 5 eV, which averaged 0.5 too wide. PBE0 was nearer above. Beyond 6.5 eV both fell short. The DFT code gives the levels and the moments, and our own scripts find the band edges among them."}, "notes": ["The DFT code calculated the crystal as relaxed in r²SCAN+rVV10, with no atom moved, in r²SCANh, which has 10% exact exchange at every range, with the rest of exchange and correlation from r²SCAN."], "values": {"band_gap_by_r²SCANh_in_eV": 3.26}, "structure": {"cell": {"a": 4.247, "b": 15.82, "c": 11.094}, "sites": [["Cs", "4c", 0, 0.2571, 0.25], ["Y", "4a", 0, 0, 0], ["Cd", "4c", 0, 0.5431, 0.25], ["Se", "4c", 0, 0.9407, 0.25], ["Se", "8f", 0, 0.379, 0.5444]], "relaxed_in": "r²SCAN+rVV10", "starting_structure": "a measured one from the Crystallography Open Database"}, "notes_on_the_results": {"notes": ["Band gap (r²SCANh): 3.26 eV, indirect, from Γ to the zone-boundary point k = (0, 1, 0). The least direct gap is 3.28 eV, at Γ. r²SCAN+rVV10's own gap is 2.66 eV, and its least direct gap is 2.68 eV. Here k is in the reciprocal axes of the conventional cell."]}, "run_times": {"this_calculation": ["r²SCANh single point with band energies (12 atoms, 24 k-points, bands at 3 k-points): 17 s on 16 vCPUs (AMD EPYC)."]}}